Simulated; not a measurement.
{"material": "ZrO2 with Zn on 6.25% of the cation sites and W on 6.25% of the cation sites, stress-free", "wanted": "its permittivity, stiffness and piezoelectric constants", "series": ["Fluorite oxides with 2 Zn on cation sites and 2 W on cation sites, in a cell of 32 formula units, stress-free: the host changes", "ZrO2 with 2 X on cation sites and 2 W on cation sites, in a cell of 32 formula units, stress-free: the element X changes", "ZrO2 with n Zn on cation sites and n W on cation sites, in a cell of 32 formula units, stress-free: the number n changes"], "method": "Plane-wave PAW DFT in our DFT code, at 0 K, in a neutral periodic cell of 32 formula units, Zr28Zn2W2O64, with a smooth cutoff centred at 570 eV (510 in HSE06). Structures were searched with the learned potential PET-MAD, and relaxed on the forces of r²SCAN+rVV10. The cations are in one fixed quasi-random arrangement. The search for the tetragonal phase leans against forms in which Hf and Zr lose their eighth bond, so such a form can lie lower. The cell's edges are relaxed and its angles held, but for the monoclinic one. Values in r²SCAN, PBEsol, LDA and HSE06 are each relaxed again in that functional, on its own lattice. Gaps are between the last filled and the first empty level on four k-points that include Γ, after a search for lower electronic states. Optical permittivities and Born charges are by perturbation theory, on k-points that our DFT code refines. The ions' harmonic response, the stiffness and the Berry phases are by finite differences on the k-point (¼, ¼, ¼), and in HSE06 on those four points.", "definitions": "Permittivities are relative and at fixed strain, stiffnesses are at fixed field, and piezoelectric constants are the proper ones. All are those of one domain, with no part from moving walls, hopping defects or a change of phase. Axes 1, 2 and 3 are x, y and z, which lie along or near each cell's a, b and c. In the polar phase a is the long axis, and c points along the polarisation as counted from the fluorite structure. The tetragonal phase has a cell like the fluorite's, and its fourfold axis is that of its largest shift, which is usually a. d33f is along c, with the plane across it clamped. A mean is a third of the trace. The effective polar frequency is that at which one vibration with all the Born charges' strength would give the ions' part of the permittivity. The shifts are means along axis 3, for a field or a strain along it, and linearity is tested only there. Coordinations are Hoppe's effective ones.", "known_errors": ["Mean errors of r²SCAN+rVV10 against measurements at room temperature, with marks that were set beforehand: monoclinic and polar fluorites' static permittivity, 17% on 4 values (mark 25%); bulk yttria-stabilised zirconia's static permittivity, 21% on 4 values (mark 20%) and 44% on 1 change with doping, which misses; doped tetragonal and cubic films' static permittivity, 41% on 6 values (mark 25%), which misses; yttria-stabilised zirconia's optical permittivity, 9% on 1 value (mark 10%).", "For HfO2 and its alloys alone, the sizes were off by these amounts: static permittivity −31 to +145% (8 values).", "For ZrO2 and its alloys alone, the sizes were off by these amounts: static permittivity −11 to +27% (6 values); optical permittivity +9% (1 value).", "Laboratories differ by up to about half on these permittivities. Stiffnesses, piezoelectric constants, strained films and uncompensated vacancies weren't checked against measurements.", "Against denser k-meshes, in one or two doped cells, the semilocal permittivities, stiffnesses and e33 moved by 0.2% at most, and the shears' e by under 2%, but the one k-point splits tetragonal HfO2's two equal principal values by up to 6%.", "In 16 polar cells VASP, along our DFT code's patterns of shifts, differed on average by 2.9% in the ions' part of ε33, 3.7% in e33 and 0.6% in C33.", "In 3 doped hafnias, the standard deviation between two or three quasi-random arrangements was 0 to 2% in the monoclinic phase's mean static permittivity, 1 to 5% in the polar one's, 18 to 39% in the tetragonal one's and 7 to 43% in e33.", "In 5 doped zirconias, the standard deviation between two or three quasi-random arrangements was 0 to 1% in the monoclinic phase's mean static permittivity, 1 to 10% in the polar one's, 2 to 7% in the tetragonal one's and 3 to 32% in e33."], "doubts": ["Some of these results are doubtful; see the notes after them."], "phases": {"polar orthorhombic (Pca2₁)": {"mean_static_permittivity": {"r²SCAN+rVV10": 26.7, "r²SCAN": 28.5, "PBEsol": 28.0, "LDA": 26.0, "HSE06": 27.7}, "static_permittivity_11_22_33": {"r²SCAN+rVV10": [22.1, 28.6, 29.3], "r²SCAN": [22.6, 30.8, 32.0], "PBEsol": [23.5, 30.8, 29.8], "LDA": [22.1, 28.4, 27.4], "HSE06": [21.4, 29.4, 32.2]}, "mean_optical_permittivity": {"r²SCAN+rVV10": 5.16, "r²SCAN": 5.12, "PBEsol": 5.65, "LDA": 5.65, "HSE06": 4.71}, "e33_C_per_m2": {"r²SCAN+rVV10": -1.8, "r²SCAN": -1.93, "PBEsol": -1.64, "LDA": -1.81, "HSE06": -1.84}, "e31_C_per_m2": {"r²SCAN+rVV10": -2.41, "r²SCAN": -3.28, "PBEsol": -2.21, "LDA": -1.67, "HSE06": -3.09}, "e32_C_per_m2": {"r²SCAN+rVV10": -2.09, "r²SCAN": -2.4, "PBEsol": -1.91, "LDA": -1.78, "HSE06": -2.29}, "e15_C_per_m2": {"r²SCAN+rVV10": -0.32, "r²SCAN": -0.44, "PBEsol": -0.3, "LDA": -0.2, "HSE06": -0.41}, "e24_C_per_m2": {"r²SCAN+rVV10": 0.75, "r²SCAN": 0.71, "PBEsol": 0.79, "LDA": 0.79, "HSE06": 0.55}, "d33_pm_per_V": {"r²SCAN+rVV10": -2.6, "r²SCAN": -2.4, "PBEsol": -2.3, "LDA": -3.3, "HSE06": -2.3}, "d31_pm_per_V": {"r²SCAN+rVV10": -5.7, "r²SCAN": -11.1, "PBEsol": -5.3, "LDA": -2.4, "HSE06": -11.5}, "d32_pm_per_V": {"r²SCAN+rVV10": -3.1, "r²SCAN": -3.3, "PBEsol": -2.9, "LDA": -2.7, "HSE06": -2.9}, "d15_pm_per_V": {"r²SCAN+rVV10": -4.1, "r²SCAN": -6.9, "PBEsol": -4.1, "LDA": -2.3, "HSE06": -7.6}, "d24_pm_per_V": {"r²SCAN+rVV10": 9.5, "r²SCAN": 9.3, "PBEsol": 10.8, "LDA": 10.2, "HSE06": 7.3}, "d33f_pm_per_V": {"r²SCAN+rVV10": -5.07, "r²SCAN": -5.58, "PBEsol": -4.74, "LDA": -5.04, "HSE06": -5.1}, "C11_C22_C33_GPa": {"r²SCAN+rVV10": [323, 360, 358], "r²SCAN": [268, 350, 355], "PBEsol": [316, 349, 347], "LDA": [364, 369, 359], "HSE06": [240, 355, 362]}, "C23_C13_C12_GPa": {"r²SCAN+rVV10": [120, 94, 124], "r²SCAN": [113, 72, 97], "PBEsol": [120, 97, 125], "LDA": [129, 117, 150], "HSE06": [115, 60, 89]}, "C44_C55_C66_GPa": {"r²SCAN+rVV10": [79, 77, 104], "r²SCAN": [77, 66, 97], "PBEsol": [73, 72, 97], "LDA": [78, 82, 106], "HSE06": [76, 55, 88]}, "Hill_bulk_and_shear_moduli_GPa": {"r²SCAN+rVV10": [190, 97], "r²SCAN": [167, 91], "PBEsol": [188, 91], "LDA": [209, 98], "HSE06": [160, 86]}, "gap_eV": {"r²SCAN+rVV10": 2.93, "r²SCAN": 2.97, "PBEsol": 2.57, "LDA": 2.52, "HSE06": 4.19}, "lattice_constants_A": {"r²SCAN+rVV10": [5.263, 5.037, 5.069], "r²SCAN": [5.284, 5.049, 5.084], "PBEsol": [5.25, 5.029, 5.059], "LDA": [5.202, 4.993, 5.018], "HSE06": [5.297, 5.038, 5.078]}, "what_explains_them_in_r²SCAN+rVV10": {"volume_per_cation_site_A3": 33.59, "density_g_per_cm3": 6.297, "by_element": {"Zn": {"coordination": 5.5, "bond_A": 2.121, "bader_charge_e": 1.41, "mean_born_charge_e": 2.61, "shift_against_O_pm_per_MV_per_cm": 0.79, "shift_against_O_pm_per_percent_of_strain": -1.48}, "Zr": {"coordination": 6.6, "bond_A": 2.139, "bader_charge_e": 2.69, "mean_born_charge_e": 5.4, "shift_against_O_pm_per_MV_per_cm": 1.02, "shift_against_O_pm_per_percent_of_strain": -1.27}, "W": {"coordination": 6.3, "bond_A": 1.965, "bader_charge_e": 3.14, "mean_born_charge_e": 6.73, "shift_against_O_pm_per_MV_per_cm": 0.8, "shift_against_O_pm_per_percent_of_strain": -1.01}, "O": {"coordination": 3.3, "bond_A": 2.119, "bader_charge_e": -1.32, "mean_born_charge_e": -2.65}}, "largest_shear_stress_that_the_held_shape_leaves_GPa": 0.7, "anions'_mean_polar_shift_A": 0.273, "effective_polar_frequency_per_cm": 295, "ions'_part_of_the_permittivity_33": {"linear": 24.2, "between fields of ±1 MV/cm": 24.2}, "with_the_ions_clamped": {"e33_C_per_m2": 0.64, "C33_GPa": 426}, "ions'_part_of_e33_C_per_m2": {"linear": -2.45, "between strains of ±0.5%": -2.45}}}, "tetragonal (P4₂/nmc)": {"mean_static_permittivity": {"r²SCAN+rVV10": 52.5, "r²SCAN": 50.4, "PBEsol": 61.0, "LDA": 44.8, "HSE06": 45.4}, "static_permittivity's_principal_values": {"r²SCAN+rVV10": [19.6, 59.5, 78.3], "r²SCAN": [20.0, 62.7, 68.6], "PBEsol": [21.0, 75.8, 86.1], "LDA": [20.8, 48.7, 65.0], "HSE06": [19.8, 46.5, 69.9]}, "mean_optical_permittivity": {"r²SCAN+rVV10": 5.12, "r²SCAN": 5.07, "PBEsol": 5.6, "LDA": 5.63, "HSE06": 4.69}, "Hill_bulk_and_shear_moduli_GPa": {"r²SCAN+rVV10": [175, 54]}, "gap_eV": {"r²SCAN+rVV10": 3.23, "r²SCAN": 3.28, "PBEsol": 2.88, "LDA": 2.8, "HSE06": 4.48}, "lattice_constants_A": {"r²SCAN+rVV10": [5.238, 5.074, 5.07], "r²SCAN": [5.272, 5.087, 5.085], "PBEsol": [5.221, 5.064, 5.06], "LDA": [5.152, 5.026, 5.022], "HSE06": [5.268, 5.078, 5.076]}, "share_of_Hf_and_Zr_with_eight_bonds_of_those_that_vacancies_allow": {"r²SCAN+rVV10": 0.79, "r²SCAN": 0.71, "PBEsol": 0.75, "LDA": 0.82, "HSE06": 0.57}, "what_explains_them_in_r²SCAN+rVV10": {"volume_per_cation_site_A3": 33.68, "density_g_per_cm3": 6.28, "by_element": {"Zn": {"coordination": 4.2, "bond_A": 2.017, "bader_charge_e": 1.4, "mean_born_charge_e": 2.48, "shift_against_O_pm_per_MV_per_cm": 3.79}, "Zr": {"coordination": 6.3, "bond_A": 2.137, "bader_charge_e": 2.69, "mean_born_charge_e": 5.42, "shift_against_O_pm_per_MV_per_cm": 2.98}, "W": {"coordination": 5.4, "bond_A": 1.912, "bader_charge_e": 3.14, "mean_born_charge_e": 6.83, "shift_against_O_pm_per_MV_per_cm": 2.53}, "O": {"coordination": 3.0, "bond_A": 2.106, "bader_charge_e": -1.32, "mean_born_charge_e": -2.66}}, "anions'_mean_tetragonal_shift_along_a_b_c_A": [0.32, 0.03, 0.02], "effective_polar_frequency_per_cm": 199, "ions'_part_of_the_permittivity_33": {"linear": 69.0, "between fields of ±1 MV/cm": 70.3}}}, "monoclinic (P2₁/c)": {"mean_static_permittivity": {"r²SCAN+rVV10": 21.2, "r²SCAN": 21.7, "PBEsol": 22.2, "LDA": 20.9, "HSE06": 21.0}, "static_permittivity's_principal_values": {"r²SCAN+rVV10": [17.3, 22.6, 23.9], "r²SCAN": [17.7, 23.0, 24.3], "PBEsol": [18.2, 23.4, 25.0], "LDA": [17.2, 21.9, 23.5], "HSE06": [17.3, 22.1, 23.5]}, "mean_optical_permittivity": {"r²SCAN+rVV10": 5.01, "r²SCAN": 4.96, "PBEsol": 5.45, "LDA": 5.46, "HSE06": 4.59}, "Hill_bulk_and_shear_moduli_GPa": {"r²SCAN+rVV10": [158, 85]}, "gap_eV": {"r²SCAN+rVV10": 2.9, "r²SCAN": 2.93, "PBEsol": 2.55, "LDA": 2.49, "HSE06": 4.11}, "lattice_constants_A": {"r²SCAN+rVV10": [5.271, 5.109, 5.209], "r²SCAN": [5.318, 5.136, 5.2], "PBEsol": [5.279, 5.111, 5.19], "LDA": [5.219, 5.067, 5.16], "HSE06": [5.314, 5.134, 5.174]}, "what_explains_them_in_r²SCAN+rVV10": {"angles_deg": [90.0, 90.0, 99.0], "volume_per_cation_site_A3": 34.64, "density_g_per_cm3": 6.107, "by_element": {"Zn": {"coordination": 4.8, "bond_A": 2.071, "bader_charge_e": 1.41, "mean_born_charge_e": 2.59, "shift_against_O_pm_per_MV_per_cm": 0.85}, "Zr": {"coordination": 6.6, "bond_A": 2.137, "bader_charge_e": 2.68, "mean_born_charge_e": 5.33, "shift_against_O_pm_per_MV_per_cm": 0.61}, "W": {"coordination": 6.3, "bond_A": 1.966, "bader_charge_e": 3.14, "mean_born_charge_e": 6.9, "shift_against_O_pm_per_MV_per_cm": 0.64}, "O": {"coordination": 3.3, "bond_A": 2.118, "bader_charge_e": -1.31, "mean_born_charge_e": -2.63}}, "effective_polar_frequency_per_cm": 336, "ions'_part_of_the_permittivity_33": {"linear": 17.4, "between fields of ±1 MV/cm": 17.4}}}}, "changes": {"from": "ZrO2, stress-free", "the polar phase's mean static permittivity": {"r²SCAN+rVV10": 1.7, "r²SCAN": 2.7, "PBEsol": 1.6, "LDA": 1.5, "HSE06": 2.9, "methods_agree_on_the_sign": "yes"}, "the polar phase's e33, in C/m²": {"r²SCAN+rVV10": -0.14, "r²SCAN": -0.45, "PBEsol": -0.08, "LDA": -0.03, "HSE06": -0.43, "methods_agree_on_the_sign": "yes"}, "the polar phase's d33 with its plane clamped, in pm/V": {"r²SCAN+rVV10": -0.64, "r²SCAN": -1.68, "PBEsol": -0.45, "LDA": -0.28, "HSE06": -1.54, "methods_agree_on_the_sign": "yes"}, "the tetragonal phase's mean static permittivity": {"r²SCAN+rVV10": 3.8, "r²SCAN": -6.4, "PBEsol": 9.5, "LDA": 4.6, "HSE06": -6.9, "methods_agree_on_the_sign": "no"}, "the monoclinic phase's mean static permittivity": {"r²SCAN+rVV10": 1.4, "r²SCAN": 1.6, "PBEsol": 1.6, "LDA": 1.4, "HSE06": 1.8, "methods_agree_on_the_sign": "yes"}}, "r²SCAN+rVV10_structure_of_the_polar_phase": {"cell_A": [[10.526, 0.0, 0.0], [0.0, 10.073, 0.0], [0.0, 0.0, 10.139]], "fractional_positions": {"Zn": "0.9853 0.0019 0.9892; 0.4744 0.5078 0.4932", "Zr": "0.9819 0.9896 0.5031; 0.0155 0.7617 0.7544; 0.0131 0.7633 0.2491; 0.9875 0.4897 0.9997; 0.9893 0.4919 0.4992; 0.0170 0.2526 0.7463; 0.0187 0.2527 0.2456; 0.7658 0.9877 0.7562; 0.7690 0.9907 0.2472; 0.7390 0.7617 0.0069; 0.7309 0.7566 0.5020; 0.7672 0.4950 0.2493; 0.7320 0.2516 0.0067; 0.7378 0.2569 0.4985; 0.4871 0.9909 0.9966; 0.4866 0.9922 0.5053; 0.5100 0.7522 0.7415; 0.5146 0.7593 0.2511; 0.4851 0.4921 0.0031; 0.5132 0.2615 0.7488; 0.2629 0.9885 0.7536; 0.2609 0.9895 0.2437; 0.2332 0.7576 0.9993; 0.2332 0.7583 0.4995; 0.2686 0.4894 0.7485; 0.2666 0.4933 0.2520; 0.2305 0.2514 0.9991; 0.2391 0.2593 0.5010", "W": "0.7690 0.4870 0.7509; 0.5148 0.2661 0.2590", "O": "0.8620 0.8428 0.8701; 0.8807 0.8536 0.6250; 0.8652 0.8577 0.3768; 0.8767 0.8504 0.1286; 0.9285 0.5776 0.8093; 0.8109 0.5830 0.5856; 0.9310 0.5933 0.3244; 0.8156 0.5852 0.0679; 0.8530 0.3593 0.8670; 0.8891 0.3588 0.6255; 0.8622 0.3606 0.3744; 0.8863 0.3548 0.1212; 0.9290 0.0905 0.8119; 0.8131 0.0907 0.5724; 0.9263 0.0965 0.3283; 0.8156 0.0907 0.0736; 0.6152 0.8767 0.8733; 0.6323 0.8960 0.6251; 0.6162 0.8986 0.3749; 0.6325 0.8976 0.1234; 0.6895 0.6350 0.8117; 0.5670 0.6618 0.5676; 0.6838 0.6603 0.3208; 0.5708 0.6574 0.0711; 0.6201 0.3985 0.8757; 0.6574 0.3881 0.6402; 0.6015 0.3870 0.3778; 0.6305 0.3881 0.1348; 0.6738 0.1493 0.8361; 0.5678 0.1631 0.5702; 0.6761 0.1707 0.3108; 0.5596 0.1640 0.0861; 0.3648 0.8545 0.8738; 0.3831 0.8579 0.6250; 0.3661 0.8662 0.3736; 0.3885 0.8545 0.1219; 0.4344 0.5904 0.8259; 0.3132 0.5982 0.5785; 0.4291 0.5937 0.3127; 0.3153 0.5835 0.0684; 0.3678 0.3545 0.8785; 0.3866 0.3571 0.6236; 0.3704 0.3447 0.3646; 0.3952 0.3472 0.1320; 0.4339 0.0893 0.8170; 0.3178 0.0891 0.5669; 0.4426 0.1088 0.3131; 0.3180 0.0844 0.0644; 0.1159 0.8941 0.8787; 0.1316 0.8928 0.6274; 0.1124 0.8969 0.3761; 0.1419 0.8809 0.1318; 0.1769 0.6542 0.8229; 0.0614 0.6620 0.5697; 0.1806 0.6580 0.3236; 0.0633 0.6557 0.0702; 0.1115 0.3881 0.8740; 0.1370 0.3946 0.6233; 0.1177 0.3924 0.3739; 0.1382 0.3924 0.1233; 0.1852 0.1602 0.8168; 0.0685 0.1599 0.5677; 0.1865 0.1576 0.3197; 0.0710 0.1547 0.0745"}}, "notes_on_the_results": {"doubts": ["In r²SCAN+rVV10, r²SCAN, PBEsol and HSE06 the tetragonal cell has distorted with the cell's own period, and only 57 to 79% of the Hf and Zr that could have eight bonds keep them. That can halve its permittivity."]}, "run_times": ["one phase's search with PET-MAD, and its r²SCAN+rVV10 relaxations in our DFT code, 6 runs (96 atoms): 221 to 658 s each on 8 vCPUs (AMD EPYC, Intel Xeon).", "r²SCAN+rVV10 relaxations and responses to fields and strains, for 3 phases, in our DFT code (96 atoms): 3,454 s on 16 vCPUs (Intel Xeon).", "the phases relaxed again in r²SCAN, in our DFT code, with steps from PET-MAD (96 atoms): 424 s on 8 vCPUs (Intel Xeon).", "r²SCAN relaxations and responses to fields and strains, for 3 phases, in our DFT code (96 atoms): 2,520 s on 16 vCPUs (AMD EPYC).", "the phases relaxed again in PBEsol, in our DFT code, with steps from PET-MAD (96 atoms): 284 s on 8 vCPUs (Intel Xeon).", "PBEsol relaxations and responses to fields and strains, for 3 phases, in our DFT code (96 atoms): 1,175 s on 16 vCPUs (Intel Xeon).", "the phases relaxed again in LDA, in our DFT code, with steps from PET-MAD (96 atoms): 341 s on 8 vCPUs (Intel Xeon).", "LDA relaxations and responses to fields and strains, for 3 phases, in our DFT code (96 atoms): 704 s on 16 vCPUs (AMD EPYC).", "HSE06 relaxations and responses to fields and strains, for 3 phases, in our DFT code (96 atoms): 377 s on one H100."]}